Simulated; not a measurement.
{"formula": "GaS", "space_group": "P6_3/mmc", "property": "the electronic and static permittivities, Born charges and optical vibrations at Γ", "method": {"name": "the dielectric response, starting from the crystal as relaxed in r²SCAN+D4", "program": "our DFT code", "run_in": "r²SCAN+D4", "as_run": ["Our DFT code calculated the response to a field by perturbation theory in r²SCAN, and the vibrations at Γ from displacements in r²SCAN+D4, for the relaxed crystal."], "by_quantity": ["birefringence: r²SCAN, of the electrons alone, at long wavelengths; in size", "electronic permittivity: r²SCAN", "refractive index: r²SCAN, of the electrons alone, at long wavelengths"], "in_general": "Perturbation theory gives the electronic permittivity and, except in most magnets, the Born charges. Where it can't take the ground state's functional, another stands in. Harmonic vibrations give the ions' part. Against measurements, r²SCAN's electronic permittivity was typically 5% off (HSE06's 2%), at worst 31% high or 66% low, and the top frequency 3%. Across 120 crystals, r²SCAN's static permittivity was typically 4% off below 20, and 21% above. Our DFT code gives the electrons' response and force constants. A repeat uses VASP. Our own scripts take slopes where runs give only forces or Berry phases, impose symmetry and sum rules, find the modes, and apply Gonze and Lee's formulas."}, "notes": ["Our DFT code calculated the response to a field by perturbation theory in r²SCAN, and the vibrations at Γ from displacements in r²SCAN+D4, for the relaxed crystal."], "structure": {"cell": {"a": 3.58, "c": 15.59}, "sites": [["Ga", "4f", "1/3", "2/3", 0.1719], ["S", "4f", "1/3", "2/3", 0.6034]], "relaxed_in": "r²SCAN+D4", "starting_structure": "a measured one from the Crystallography Open Database"}, "values": {"electronic_permittivity": "5.83 (in r²SCAN)", "static_permittivity": 8.0, "refractive_index": "2.414 (in r²SCAN)", "birefringence": "0.333 (in r²SCAN)", "lowest_optical_vibration_at_Γ_in_cm⁻¹": 22, "highest_vibration_at_Γ_without_the_longitudinal_shift_in_cm⁻¹": 366, "highest_vibration_at_Γ_with_the_longitudinal_shift_in_cm⁻¹": 366}, "notes_on_the_results": {"notes": ["Electronic permittivity ε∞, with the ions held: 6.35 in the plane of a and b and 4.78 along c, with a mean of 5.83. Well below the gap and above the vibrations, the mean gives a refractive index of 2.414, and the birefringence is 0.333, with the lower index for a field along c.", "Born charges in e, as means over directions: Ga +1.82 (principal values +0.96, +2.25 and +2.25), S −1.82 (principal values −2.25, −2.25 and −0.96).", "Static permittivity, with the ions free and the cell held: 9.35 in the plane of a and b and 5.24 along c, with a mean of 7.98. Of the 2.15 that the ions add to the mean, 2.00 comes from the vibration at 296 cm⁻¹ (kinetic energy 69% S and 31% Ga). The polar vibrations' mean frequency, weighted by what each adds and taken over inverse squares, is 298 cm⁻¹.", "Optical vibrations at Γ, without the longitudinal shift, in cm⁻¹: 22 (×2), 42, 73 (×2), 75 (×2), 183, 190, 292 (×2), 293 (×2), 296* (×2), 297 (×2), 323*, 342, 365, 366. Those marked * are infrared-active. The lowest one's kinetic energy is 69% Ga and 31% S, and the highest one's 52% Ga and 48% S. With the field that a long polar wave brings, the polar vibrations reach 360 cm⁻¹ at most, so the highest frequency is still the 366 of one that isn't polar."]}, "run_times": {"this_calculation": ["Our DFT code, r²SCAN+D4 finite-difference Γ-point phonons with their ground state (8 atoms, 128 k-points): 12 s on 16 vCPUs (Intel Xeon).", "Our DFT code, r²SCAN DFPT permittivity and Born charges with their ground state (8 atoms, 128 k-points, 128-point k-mesh for the field's response in a reduced basis): 50 s on 16 vCPUs (Intel Xeon).", "Together these used 17 vCPU-minutes."]}}